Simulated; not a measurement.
{"series": "The resistivity of foreign atoms between the sites of Al3Zr", "what_changes": "the foreign element", "about": "These values are gathered from the members' own records, and the series may have further members that aren't given here. A pair of members is compared in the methods that have both. The methods disagree on it if two put it in opposite orders, each by more than any stated margin, and it's otherwise too close to tell if one is within that margin. Signs are counted likewise. A percentage is null where the mean size is within the margin. Agreement between methods doesn't show that they're right.", "quantities": [{"quantity": "the added resistivity in the dilute limit, in µΩ·cm per at.%, as a mean over directions", "methods_and_checks": ["The cold residual resistivity of a lone relaxed defect, by plane-wave PAW DFT, with no spin–orbit coupling. This method passed its lab check on elemental metals. The main method differed from the measured residual resistivities of 67 solutes and vacancies, in 12 elemental metals, by 30% on average, where our limit for passing is 35%. The 6 vacancies were off by a factor of 1.6 on average (5 too high), and the 12 solutes in cobalt by a factor of 1.6 on average (11 too low). The worst was a magnetic solute, too low by a factor of 4.9 in r²SCAN, but within a quarter in three other functionals. The main method differed from 6 less certain values, among them Ru's only two, by a factor of 2.3 on average. We found no measurement for Rh, Ir or a compound."], "members": [{"member": "H", "r²SCAN": 2.58, "PBEsol": 2.57, "RPBE": 2.66, "LAK": 2.57}, {"member": "C", "r²SCAN": 12.9, "PBEsol": 12.3, "RPBE": 12.4, "LAK": 12.9}, {"member": "N", "note": "Another form lies within 0.04 eV, and may be the real one.", "r²SCAN": 22.8, "PBEsol": 22.6, "RPBE": 22.5, "LAK": 21.9}, {"member": "O", "r²SCAN": 36.9, "PBEsol": 37.2, "RPBE": 37.6, "LAK": 36.4}, {"member": "F", "r²SCAN": 25.3, "PBEsol": 25.5, "RPBE": 25.8, "LAK": 25.2}, {"member": "Cl", "note": "A host atom has moved 0.76 Å from its site, so the name says only how the defect began, and the method is less reliable for it.", "r²SCAN": 45.1, "PBEsol": 45.0, "RPBE": 45.7, "LAK": 44.9}], "agreement": {"margin": 0.1, "all methods": {"on_each_member's_sign": {"agree": 6, "disagree": 0}, "on_each_pair's_order": {"agree": 15, "disagree": 0}}, "PBEsol against r²SCAN": {"on_each_member's_sign": {"agree": 6, "disagree": 0}, "on_each_pair's_order": {"agree": 15, "disagree": 0}, "mean_difference": -0.0683, "mean_absolute_difference_as_percent_of_the_mean_size": 1.0, "mean_absolute_difference_in_changes_between_members_as_percent_of_their_mean_size": 2.0}, "RPBE against r²SCAN": {"on_each_member's_sign": {"agree": 6, "disagree": 0}, "on_each_pair's_order": {"agree": 15, "disagree": 0}, "mean_difference": 0.18, "mean_absolute_difference_as_percent_of_the_mean_size": 1.8, "mean_absolute_difference_in_changes_between_members_as_percent_of_their_mean_size": 3.2}, "LAK against r²SCAN": {"on_each_member's_sign": {"agree": 6, "disagree": 0}, "on_each_pair's_order": {"agree": 15, "disagree": 0}, "mean_difference": -0.285, "mean_absolute_difference_as_percent_of_the_mean_size": 1.2, "mean_absolute_difference_in_changes_between_members_as_percent_of_their_mean_size": 2.1}}}]}